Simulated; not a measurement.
{"formula": "C10H10Cl2N6O", "space_group": "P-1", "property": "band gap", "method": {"name": "HSE06, without phonons or spin–orbit coupling, but for the values that name the coupling", "program": "dft", "known_error": "In our tests on crystals of molecules or rare-gas atoms, HSE06's gap was 2 to 4.6 eV narrower than our G₀W₀'s and 3.8 narrower than one measured band gap, though 0.3 above one edge of absorption."}, "notes": ["HSE06's band edges were sought on its k-mesh, at points where the ground state's bands lie at or near their edges, and where its own levels pointed to a narrower gap. So a place that symmetry doesn't fix is usually taken from those bands, and is only rough.", "Coordinates of k are in the reciprocal axes of the conventional cell."], "structure": {"cell": {"a": 7.295, "b": 7.397, "c": 12.006, "alpha": 95.37, "beta": 92.89, "gamma": 112.03}, "sites": [["C", "2i", 0.0818, 0.0453, 0.3699], ["C", "2i", 0.092, 0.1152, 0.6645], ["C", "2i", 0.1004, 0.2479, 0.4029], ["C", "2i", 0.0951, 0.3311, 0.9236], ["C", "2i", 0.152, 0.3658, 0.038], ["C", "2i", 0.1916, 0.4734, 0.8552], ["C", "2i", 0.3008, 0.5393, 0.0873], ["C", "2i", 0.3044, 0.1469, 0.6732], ["C", "2i", 0.3456, 0.6464, 0.9039], ["C", "2i", 0.3975, 0.6803, 0.0188], ["H", "2i", -0.0267, 0.1971, 0.8889], ["H", "2i", 0.1105, 0.552, 0.7021], ["H", "2i", 0.2115, 0.5767, 0.5272], ["H", "2i", 0.3042, 0.6449, 0.4122], ["H", "2i", 0.3364, 0.0599, 0.6042], ["H", "2i", 0.34, 0.5637, 0.177], ["H", "2i", 0.3458, 0.0998, 0.751], ["H", "2i", 0.3934, 0.3027, 0.6729], ["H", "2i", 0.4037, 0.3378, 0.4488], ["H", "2i", 0.5165, 0.8164, 0.0539], ["O", "2i", 0.0475, 0.707, 0.6032], ["N", "2i", 0.0255, 0.2599, 0.6925], ["N", "2i", 0.1436, 0.4463, 0.7383], ["N", "2i", 0.1764, 0.8059, 0.3225], ["N", "2i", 0.2393, 0.9897, 0.3627], ["N", "2i", 0.2837, 0.3769, 0.4381], ["N", "2i", 0.321, 0.5736, 0.4785], ["Cl", "2i", 0.0272, 0.1891, 0.1224], ["Cl", "2i", 0.475, 0.8153, 0.8176]], "relaxed_in": "r²SCAN+rVV10", "starting_structure": "a measured one from the Crystallography Open Database"}, "values": {"band_gap_eV": 4.46, "gap_type": "indirect", "valence_top_at": "zone-boundary point k = (0, 0.5, 0)", "conduction_bottom_at": "near k = (−0.03, 0.13, 0.12)", "least_direct_gap_eV": 4.49, "least_direct_gap_at": "near k = (−0.02, 0.21, 0.07)", "band_gap_with_spin_orbit_eV": 4.46}, "ground_state": {"method": "r²SCAN+rVV10", "program": "dft", "energy_above_hull_meV_per_atom": 357, "band_gap_eV": 3.58, "magnetic_order": "none"}, "notes_on_the_results": {"notes": ["Spin–orbit coupling doesn't change the gap in r²SCAN on this structure, and so is taken not to change HSE06's."]}, "run_times": {"this_property": ["HSE06 single point with band energies (58 atoms, 12 k-points, bands at 8 k-points): 60 s on 16 vCPUs (Intel Xeon).", "r²SCAN single point, 2 runs (58 atoms): 13 s (18 k-points) and 29 s (75 k-points) on 16 vCPUs (Intel Xeon).", "r²SCAN single point with band energies, 2 runs (58 atoms, 18 k-points): 12 s (bands at 38 k-points) and 71 s (bands at 94 k-points) on 16 vCPUs.", "r²SCAN+SOC single point with band energies (58 atoms, 18 k-points, with a search for the band edges over many further k-points): 63 s on 16 vCPUs (Intel Xeon).", "Together these used 66 vCPU-minutes.", "Of these, the runs added for a study of the band edges with spin–orbit coupling (methods run: r²SCAN, r²SCAN+SOC) used 50 vCPU-minutes.", "A calculation may also rest on runs that weren't added for it."]}}